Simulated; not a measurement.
{"formula": "Cu2CdSiTe4", "space_group": "I-42m", "property": "point defect", "of": {"defect": "Te vacancy"}, "method": {"name": "DD-RSH-CAM supercell at one k-point, with the atoms held where r²SCAN+rVV10 left them after a search in PBEsol, and corrected for its size", "program": "VASP 6.6.1, with our DFT code for the band gap and the permittivities, and pydefect 0.10.1 for the correction", "known_error": "Seven anion vacancies' levels were 0.2 eV from measured ones on average."}, "notes": ["Charges from +2 to −2 were calculated, in a supercell of 48 atoms whose images lie 11.3 Å apart. There, at one mean-value k-point, away from Γ, VASP relaxed 14 defect structures with PBEsol, and then, with r²SCAN+rVV10, the best at each charge that the defect held. A relaxation stops, often at its first step in the second functional, once it is predicted to gain under 4 meV more in the first or 8 meV in the second, and that gain is counted. One that runs out of steps may have up to 50 meV left. The size correction (after Kumagai and Oba) uses a static permittivity of 12.4 to 12.6 by axis.", "VASP then ran DD-RSH-CAM on four of the defect's structures and on the perfect cell, with the atoms held. Those are the states that were stable in r²SCAN or might become so, and the hybrid hasn't tested any other charge. The valence-band top is the perfect cell's highest level, moved by r²SCAN's step from its k-point to the true top, and the gap of 1.5 eV is DD-RSH-CAM's by our DFT code. These values leave out spin–orbit coupling, which narrows the ground state's gap by 0.17 eV. DD-RSH-CAM's share of exact exchange falls from 100% at short range to 9% at long range, which is the inverse of the crystal's electronic permittivity, and is half way between at 0.4 Å. In our tests DD-RSH-CAM gives Cu₂O its measured gap, but makes those of CuCl, CuBr and CuI 0.5 to 0.8 eV too wide.", "The remaining notes are on the crystal's structure and ground state.", "r²SCAN+rVV10 puts Cu's and Ag's filled d levels too high, so such a compound's gap is typically 0.6 to 1.1 eV too narrow, and can close.", "With spin–orbit coupling a gap in r²SCAN+rVV10 is usually too narrow, so it needn't be nearer the real one than the gap without."], "caution": "Some of these results are doubtful; see the notes after them.", "structure": {"cell": {"a": 6.116, "c": 11.785}, "sites": [["Cu", "4d", 0, 0.5, 0.25], ["Cd", "2a", 0, 0, 0], ["Si", "2b", 0, 0, 0.5], ["Te", "8i", 0.2299, 0.2299, 0.3652]], "relaxed_in": "r²SCAN+rVV10", "starting_structure": "a calculated one from the Materials Project"}, "values": {"host_band_gap_eV": 1.51, "stable_charges": [1, 0, -1, -2], "transition_levels": [{"charges": "+1/0", "above_valence_band_eV": 0.16, "below_conduction_band_eV": 1.35}, {"charges": "0/-1", "above_valence_band_eV": 1.16, "below_conduction_band_eV": 0.34}, {"charges": "-1/-2", "above_valence_band_eV": 1.22, "below_conduction_band_eV": 0.29}]}, "ground_state": {"method": "r²SCAN+rVV10", "program": "our DFT code", "energy_above_hull_meV_per_atom": 8, "magnetic_order": "none"}, "notes_on_the_results": {"notes": ["As the Fermi level rises through the gap, the defect's charge goes from +1 to 0, then −1, then −2. (+1/0) lies 0.16 eV above the valence-band top and 1.35 eV below the conduction-band bottom. (0/−1) lies 1.16 eV above the valence-band top and 0.34 eV below the conduction-band bottom. (−1/−2) lies 1.22 eV above the valence-band top and 0.29 eV below the conduction-band bottom.", "Counting from the valence-band top, the study from r²SCAN+rVV10's energies, in HSE06's gap of 1.3 eV, has (0/−1) at 0.65 eV; (−1/−2) at 1.10 eV. That puts (0/−1) 0.65 eV and (−1/−2) 0.19 eV below HSE06's conduction-band bottom.", "At a charge of +1, with one unpaired electron and 65% of the atoms' spin on one Si and three Te, its nearest Si (at first 2.55 Å away) moves about 0.2 Å inwards, its 2 nearest Cu (at first 2.56 Å away) move about 0.6 Å outwards, and its nearest Cd (at first 2.83 Å away) moves about 0.55 Å outwards. At a charge of 0, its nearest Si (at first 2.55 Å away) moves about 0.5 Å inwards, its 2 nearest Cu (at first 2.56 Å away) move about 0.6 Å outwards, and its nearest Cd (at first 2.83 Å away) moves about 0.25 Å outwards. At a charge of −1, with one unpaired electron and 49% of the atoms' spin on one Cd, one Si and two Te, one Cd atom nearby moves 2.9 Å, into the empty site, and then has 2 Cu at 2.68 Å and 1 Si at 2.70 Å. At a charge of −2, one Cd atom nearby moves 2.9 Å, into the empty site, and then has 2 Cu at 2.63 Å and 1 Si at 2.70 Å.", "At a charge of +1, DD-RSH-CAM leaves a force of 0.7 eV/Å, net of any in the perfect cell, on an atom, so that state might gain up to some tenths of an eV by relaxing.", "That near the conduction-band bottom, and at so high a charge, (−1/−2) may not lie in the gap at all, given the error of the correction for the cell's size.", "At a charge of −1 and −2 it has in effect become Cd on Te's site beside a vacancy of Cd. No barrier to that change was calculated, so a plain vacancy may persist, with other levels. Only the nearest neighbours are listed, so longer bonds may be left out.", "The charge −1 is stable by only 0.03 eV, which is within this method's error, so it may not be stable at all."]}, "run_times": {"this_property": ["Our DFT code, r²SCAN DFPT permittivity and Born charges with their ground state (8 atoms, 200 k-points, further k-points of its own for the field's response): 65 s on 4 vCPUs (AMD EPYC 9R05).", "Our DFT code, RPA@r²SCAN dielectric matrix at one q-point with its ground state (8 atoms, 4 k-points, 920 empty bands, 150 eV screening cutoff): 21 s on 16 vCPUs (AMD EPYC).", "Our DFT code, DD-RSH-CAM single point (8 atoms, 75 k-points): 45 s on 16 vCPUs (AMD EPYC).", "Our DFT code, DD-RSH-CAM's screened stand-in single point with band energies (8 atoms, 75 k-points, bands at 3 k-points): 79 s on 16 vCPUs (AMD EPYC).", "Our DFT code, r²SCAN single point, 2 runs (8 atoms): 11 s (75 k-points) and 17 s (200 k-points) on 4 vCPUs (Intel Xeon).", "Our DFT code, r²SCAN single point with band energies, 3 runs (8 atoms, 5×5×5 k-mesh): from 7 s (bands at 4 k-points) to 17 s (bands at 70 k-points) on 4 vCPUs (AMD EPYC), summing to 32 s.", "Our DFT code, HSE06 single point with band energies (8 atoms, 75 k-points, bands at 3 k-points): 75 s on 16 vCPUs (Intel Xeon).", "Our DFT code, r²SCAN DFPT Γ-point phonons, permittivity and Born charges with their ground state (8 atoms, 200 k-points, further k-points of its own for the field's response): 4.3 min on 4 vCPUs (Intel Xeon 6975P-C).", "pydefect, finite-size charge corrections, 17 runs: 2 to 3 s each on 4 vCPUs, summing to 37 s.", "Its runs, timed or not, include those on the perfect crystal, and the semilocal search for the defect's structures."]}}